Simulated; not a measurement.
{"formula": "Mo2NCl7", "space_group": "P-1", "property": "band gap and magnetic moments under pressure", "method": {"name": "r²SCAN+U+rVV10 (U = 2.7 eV on Mo), from cells of slightly less and more volume with the shape and atoms relaxed, at 0 K", "program": "dft", "known_error": "In our tests of r²SCAN on nine mostly stiff crystals without moments, the gap's dE/d ln V was on average 1.0 eV from the measured one and its dE/dP 7 meV per GPa, though a soft crystal's error per GPa can be many times that, and those tests say nothing of a magnet's slopes."}, "notes": ["Its molecules, chains or layers are only weakly bound to one another, so the modulus, and any slope per GPa, is rough.", "The remaining notes are on the crystal's structure and ground state.", "r²SCAN+U+rVV10 can choose the wrong magnetic order, or give one to a crystal that really has none."], "caution": "The crystal's structure or ground state is in some doubt; see the notes after the results.", "structure": {"cell": {"a": 9.055, "b": 10.03, "c": 12.803, "alpha": 101.59, "beta": 110.77, "gamma": 99.58}, "sites": [["Mo", "2i", 0.0287, 0.4249, 0.2313], ["Mo", "2i", 0.1318, 0.9265, 0.8323], ["Mo", "2i", 0.3562, 0.0702, 0.6745], ["Mo", "2i", 0.4494, 0.5687, 0.2699], ["N", "2i", 0.2535, 0.0044, 0.7502], ["N", "2i", 0.2514, 0.5027, 0.2506], ["Cl", "2i", 0.0331, 0.9247, 0.1924], ["Cl", "2i", 0.0213, 0.2232, 0.0811], ["Cl", "2i", 0.0567, 0.5736, 0.4001], ["Cl", "2i", 0.0844, 0.4589, 0.8981], ["Cl", "2i", 0.0958, 0.2493, 0.347], ["Cl", "2i", 0.1758, 0.956, 0.4907], ["Cl", "2i", 0.2528, 0.7251, 0.8103], ["Cl", "2i", 0.2481, 0.2748, 0.6845], ["Cl", "2i", 0.327, 1.0434, 1.0118], ["Cl", "2i", 0.4047, 0.7493, 0.1562], ["Cl", "2i", 0.422, 0.5461, 0.6055], ["Cl", "2i", 0.4487, 0.4335, 0.1047], ["Cl", "2i", 0.4641, 0.0652, 0.3106], ["Cl", "2i", 0.4823, 0.7729, 0.4213]], "relaxed_in": "r²SCAN+U+rVV10 (U = 2.7 eV on Mo)", "starting_structure": "a measured one from the Crystallography Open Database"}, "values": {"gap_slope_with_pressure_meV_per_GPa": -122, "gap_slope_with_log_volume_eV": 1.4, "least_direct_gap_slope_with_log_volume_eV": 1.44, "log_moment_slope_with_log_volume": -0.43, "hydrostatic_bulk_modulus_GPa": 11.5}, "ground_state": {"method": "r²SCAN+U+rVV10", "program": "dft", "energy_above_hull_meV_per_atom": 229, "band_gap_eV": 1.1, "magnetic_order": "ferromagnetic"}, "notes_on_the_results": {"notes": ["With 2% less and more volume (steps of 0.02 in ln V), and the shape and atoms relaxed, in the same magnetic order, the pressure changes by +0.25 and −0.21 GPa, which is a bulk modulus of 11.5 GPa. Each 1% of volume changes a by 0.28%, b by 0.34% and c by 0.35%, and the angles too.", "The r²SCAN+U+rVV10 gap changes by −28 meV when squeezed and by +28 meV when stretched, so dE/d ln V is 1.40 eV and dE/dP is −122.0 meV per GPa.", "The least direct gap changes by −29 meV when squeezed and by +28 meV when stretched, so its dE/d ln V is 1.44 eV and its dE/dP is −125.2 meV per GPa.", "The integral of the spin density's size, which is 0.34 μB per atom, changes by +0.86% when squeezed and by −0.86% when stretched, so d ln m/d ln V is −0.43. The net moment doesn't change.", "The remaining notes are on the crystal's structure and ground state.", "The crystal's relaxation moved far from the starting structure.", "A U works against bonds between atoms of Mo or W, and favours moments in their place. In this crystal, atoms of Mo or W have moments, and their polyhedra share edges or faces. Not all such neighbours really bond. But if these do, their moments, their couplings and the gap may be false, and a form with shorter bonds may be more stable.", "The gap in r²SCAN+U+rVV10 may be too narrow, but a U on Mo or W can also open a gap in a crystal that is really a metal."]}, "run_times": {"this_property": ["r²SCAN+U+rVV10 relaxation in a fixed cell, 11 runs (40 atoms, 45 k-points, spin-polarised): from 79 s (1 step) to 6.1 min (7 steps) on 16 vCPUs (AMD EPYC), summing to 43 min.", "r²SCAN+U+rVV10 single point with band energies, 3 runs (40 atoms, 45 k-points, bands at 31 k-points, spin-polarised): 88 s to 1.7 min each on 16 vCPUs (AMD EPYC), summing to 4.8 min.", "Together these used 13 vCPU-hours."]}}